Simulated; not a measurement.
{"formula": "RbAuO2", "space_group": "Cmcm", "property": "large polarons", "method": {"name": "r²SCAN, by Fröhlich's model and Feynman's solution of it, from the band masses, the Born charges and the vibrations at Γ", "program": "dft", "known_error": "In our tests on six simple semiconductors and halides, the electrons' coupling lay within 20% of the value that follows from measurements in five (listed by Devreese, arXiv:cond-mat/0004497) and was half of it in CuCl (whose measured phonon we took from memory), and holes, edges of d or f bands and compounds of Pb, Bi or Po weren't tested."}, "notes": ["Spin–orbit coupling is left out. Where an edge is made of the levels of Au, other than s levels, it can change that carrier's mass severalfold, and the other values change with the mass.", "Masses are in electron masses, at the polar phonons' energy from each band edge, and α is the Fröhlich coupling. The model leaves out short-range forces, which can trap a carrier whatever its α.", "Here k is in the reciprocal vectors of the cell that is given.", "The remaining notes are on the crystal's structure and ground state.", "In our tests on compounds of Rh, Ir, Pd, Pt or Au with oxygen or a halogen, the gap in r²SCAN was typically 30 to 50% narrower than HSE06's, which may itself be too wide."], "caution": "Some of these results are doubtful; see the notes after them.", "values": {"electron_frohlich_coupling": 4.67, "electron_polaron_binding_meV": 148, "electron_polaron_mass_m_e": 7.1, "hole_frohlich_coupling": 6.54, "hole_polaron_binding_meV": null, "hole_polaron_mass_m_e": null, "mean_longitudinal_polar_phonon_meV": 30}, "structure": {"cell": {"a": 4.674, "b": 12.279, "c": 6.034}, "sites": [["Rb", "4c", 0, 0.2, 0.25], ["Au", "4c", 0, 0.4975, 0.25], ["O", "8f", 0, 0.3921, -0.0048]], "relaxed_in": "r²SCAN", "starting_structure": "a measured one from the Crystallography Open Database"}, "ground_state": {"method": "r²SCAN", "program": "dft", "energy_above_hull_meV_per_atom": 0, "magnetic_order": "none"}, "notes_on_the_results": {"notes": ["ε∞ is 3.35 and ε₀ is 5.85, and 1/ε∞ − 1/ε₀, as a mean over directions, is 0.132. The longitudinal polar modes that screen most lie between 11 and 81 meV. One mean stands for them only roughly.", "Electrons, at a point near k = (0.03, 1, 0.46): the conductivity mass is 2.0, and α uses ⟨√m⟩² = 2.2. Summed over the polar modes, α is 4.67, and with a mean phonon of 29 meV the length √(ħ/2mω) is 7.6 Å. The polaron is bound by 148 meV, and its mass is 7.1.", "Holes, at a point near k = (0.38, 0, 0): the conductivity mass is 2.2, and α uses ⟨√m⟩² = 3.7. Summed over the polar modes, α is 6.54, and with a mean phonon of 27 meV the length √(ħ/2mω) is 6.2 Å. The polaron is bound by 202 meV, and its mass is 150. With the band's anisotropy, the coupling is taken to add to the polaron's mass as α = 9.11 would in a round band. By direction and band, the masses run from about 0.85 to 13 or more, so one mass stands for them only roughly. The polaron's binding and mass count as no value, since so strongly coupled a carrier may well trap itself and hop, which a large polaron's model doesn't describe."]}, "run_times": {"this_property": ["r²SCAN DFPT Γ-point phonons, permittivity and Born charges with their ground state (8 atoms, 96 k-points, further k-points of its own for the field's response): 23 s on 16 vCPUs (Intel Xeon).", "r²SCAN single point with band energies (8 atoms, 48 k-points, bands at 197 k-points): 5 s on 16 vCPUs (AMD EPYC).", "r²SCAN single point with band energies, 5 runs (8 atoms, 48 k-points): from 5 s (bands at 4 k-points) to 19 s (bands at 98 k-points) on 4 vCPUs, summing to 58 s.", "Together these used 11 vCPU-minutes."]}}